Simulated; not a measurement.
{"formula": "B6As", "space_group": "R-3m", "property": "self-trapping of a carrier as a small polaron", "of": {"carrier": "hole"}, "method": {"name": "r²SCAN supercell at one k-point, searched from several distortions in PBEsol, with the carrier's self-interaction avoided by taking its energy from an orbital of the distorted, neutral cell and its forces from a run with a twentieth of it, and corrected for the cell's size", "program": "VASP 6.6.1, with our DFT code for the permittivities, and pydefect 0.10.1 for the correction", "known_error": "In 34 cases in oxides and halides, of which only three were free holes, it agreed with measurement on whether a carrier traps itself."}, "notes": ["A starting distortion around a single atom was calculated for B and As.", "The remaining notes are on the crystal's structure and ground state.", "The gap in r²SCAN is typically 20 to 30% too narrow, by our tests."], "values": {"trapping_energy_eV": 0.0}, "structure": {"cell": {"a": 6.132, "c": 11.896}, "sites": [["B", "18h", 0.1033, 0.8967, 0.3816], ["B", "18h", 0.1503, 0.8497, 0.5279], ["As", "6c", 0, 0, 0.1004]], "relaxed_in": "r²SCAN", "starting_structure": "a calculated one from the Materials Project"}, "ground_state": {"method": "r²SCAN", "program": "our DFT code", "energy_above_hull_meV_per_atom": 0, "magnetic_order": "none"}, "notes_on_the_results": {"notes": ["The supercell has 112 atoms, and its images lie 10.6 Å apart. In that cell, at one mean-value k-point, away from Γ, VASP relaxed seven starting distortions with PBEsol, and then with r²SCAN the lowest that stayed localised and the likeliest that didn't. In r²SCAN, at that k-point, the undistorted cell's highest filled orbital is 77% on B and 23% on As, counting only what lies within spheres about the atoms. The hole's level is the energy of the highest filled orbital of the distorted, neutral cell.", "A localised hole is only metastable, and costs 0.07 eV more than a free one at the valence-band top. So the trapping energy is given as 0, though that cost is within this method's error. Its level lies 0.23 eV above that edge, and the distortion costs 0.30 eV.", "12% of its orbital is on one B, with 34% in all on three more B, up to 5.3 Å away. The first B's 6 bonds to B, of 1.78 to 1.90 Å, change by between −0.04 and +0.13 Å.", "These energies already include pydefect's correction for the cell's small size, mostly for the ions' polarisation beyond it. It lowers the hole's energy by 0.02 eV and deepens its level by 0.04 eV, but those parts depend on the supercell, and only the totals belong to the crystal. The correction uses a high-frequency permittivity of 7.4 to 7.5 by axis, and a static permittivity of 7.5 to 8.2 by axis."]}, "run_times": {"this_property": ["Our DFT code, r²SCAN single point (14 atoms, 80 k-points): 4 s on 4 vCPUs (AMD EPYC 9R14).", "Our DFT code, r²SCAN DFPT Γ-point phonons, permittivity and Born charges with their ground state (14 atoms, 5×5×5 k-mesh, further k-points of its own for the field's response): 18 s on 16 vCPUs (AMD EPYC).", "pydefect, finite-size charge corrections, 2 runs: 3 to 5 s each on 4 vCPUs (AMD EPYC)."]}}